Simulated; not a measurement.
{"step": "Cu(dmap)* + H* → Cu* + Hdmap*", "abbreviations": {"Hdmap": "1-dimethylamino-2-propanol, C5H13NO", "dmap": "1-dimethylamino-2-propoxide, C5H12NO"}, "face": "θ-CuAl₂(001)", "about": "Part of a network of reactions for the thermal atomic layer deposition of CuAl2 on itself. The slab was cut from the crystal at rev-vdW-DF2's lattice (a = 6.044, c = 4.870 Å), and is 7.1 Å thick, with its lowest 55% of atoms held and Al outermost. In rev-vdW-DF2 it had the lowest surface energy of 29 endings of 9 low-index faces that aren't polar, each in its smallest cell, at chemical potentials midway between those of the film's equilibria with its two neighbouring solids. In rev-vdW-DF2's tests of this slab with Cl, CO and an adatom, a finer k-mesh than the energies' moved an energy of adsorption by up to 0.07 eV (5.8%), a wider cell (where the site was the same) by 0.02 eV (1.8%), and more held layers by 0.10 eV (8.0%), where the percentages are of those energies' mean size. The film is taken to be this form of the crystal, though it may grow in another, or be amorphous.", "method": "Plane-wave PAW DFT in our DFT code. rev-vdW-DF2 made the structures and vibrations, from starts that learned potentials proposed, and r²SCAN+rVV10, optB88-vdW and RPBE are single points on those structures. optB88-vdW is close kin to rev-vdW-DF2, so their agreement shows little, and RPBE has no dispersion, so it binds large fragments too weakly. A star marks what is adsorbed. Each fragment is alone in its cell on a clean face, where a film that grows is crowded and rough. Energies are electronic, with no zero-point energy unless they say so. The slab is Al64Cu24, with its lowest 48 atoms held, in a cell of 1.46 nm² by 25 Å, with a dipole correction. Its k-mesh is 3×3 for structures and 3×3 for energies, which are extrapolated from a Gaussian smearing of 0.2 eV. Each energy had a search for lower electronic states. rev-vdW-DF2's also tested for a magnet, and the other methods have spin only where it found one. Wavenumbers are with the slab held still, so by the reduced mass the stretch of a bond to one of its atoms is too low, by up to about half where that atom is much the lighter. Reactants and products are each at their lowest found, and apart, from runs that aren't among those timed here. Atoms count as bonded within 1.22 times the sum of their covalent radii plus 0.1 Å, and hollows of different stacking aren't told apart.", "search": "The learned potential PET-MAD began 64 scans, and refined the lowest, which it also tried at 24 other places. Another learned potential climbed from 32 copies of the lowest tops. DFT tried 5 of the lowest paths, and a lower one may exist. Moves between sites and conformers are taken to be faster than the step. One calculator jumped between all these structures, which is the likely cause of any warning on its trajectory's energy.", "known_errors": ["Against 15 barriers of small molecules on Ru, Rh, Ir and NiAl, derived from measurements (three are those of functionals that match molecular beams, one of them RPBE), the mean absolute error was 0.41 eV (46% of the mean size) in rev-vdW-DF2, 0.50 (55%) in r²SCAN+rVV10, 0.35 (39%) in optB88-vdW and 0.16 (18%) in RPBE. On average rev-vdW-DF2 put the 7 from the gas 0.56 eV (77%) too low, the 5 splittings on the surface 0.29 eV (31%) too low and the 3 recombinations 0.28 eV (22%) too high. In rev-vdW-DF2, 29 differences between them of over 0.2 eV (0.87 on average) were 58% off, and 86% had the right sign. So rev-vdW-DF2 missed our pass mark (0.2 eV and 25%, with differences under 50% off and 85% right in sign). RPBE met it. Trends between faces are barely tested. No measured case had a halogen, a precursor or a large ligand, or was on Mo or a silicide.", "In all 26 whole reactions that were checked against tabulated enthalpies (of metal halides, carbonyls and RuO₄), all four methods put the way from the gaseous precursor to the film too far uphill, by a mean 1.6 to 1.9 eV a molecule (47% to 57% of the mean size). Their spread doesn't show this error, and how it's shared among the steps is unknown.", "A random 162 steps were searched again on PET-MAD alone, about three times as hard and from another seed. In rev-vdW-DF2 its top was over 0.1 eV lower (about 14% of a typical barrier) in 24, and that much higher in 11. Only 10 of the lower ones were converged saddles that lead to the products, and those were at most 0.5 eV lower.", "As a test of the program alone, VASP made r²SCAN+rVV10 single points on the same structures for 1099 steps of smaller fragments without spin. Its barriers differed from our DFT code's by a mean 0.004 eV (0.6% of their mean size), and by at most 0.03."], "outcome": "The top is a saddle that was converged on DFT's forces, with a negative curvature along its mode. DFT relaxations from its two sides gave the structures before and after it. Those could stop at 0.05 eV/Å, so either may be a shelf and no true minimum. It's the highest point of a path of several stages, not all of which DFT followed.", "top_above_the_reactants_eV": {"rev-vdW-DF2": 1.74, "r²SCAN+rVV10": 1.87, "optB88-vdW": 1.87, "RPBE": 1.64, "range": "0.23 eV, 13% of their mean size (0.13 eV without RPBE)"}, "reaction_energy_eV": {"rev-vdW-DF2": 1.11, "r²SCAN+rVV10": 1.19, "optB88-vdW": 1.18, "RPBE": 1.03, "range": "0.16 eV, 14% of their mean size (0.08 eV without RPBE)", "signs": "agree"}, "rates": {"about": "By transition-state theory, at kT/h over the highest in free energy of the top and the two sides, with no tunnelling, diffusion or count of equivalent paths. Where two fragments meet, a constant is per site, and is to be multiplied by both coverages. The adsorbate's atoms vibrate harmonically on a rigid slab, with imaginary modes and those under 50 cm⁻¹ raised to that, which understates the entropy of what is loosely bound.", "°C": [200, 300, 400], "forward": {"rev-vdW-DF2_zero_point_change_to_the_top_eV": -0.08, "rev-vdW-DF2_prefactor_over_the_top_at_300_°C_per_s": "1.6e+13", "log10_rate_constant_per_s": {"rev-vdW-DF2": [-4.6, -1.4, 0.8], "r²SCAN+rVV10": [-5.9, -2.5, -0.1], "optB88-vdW": [-5.9, -2.5, -0.1], "RPBE": [-3.5, -0.5, 1.6], "range": [2.4, 2.0, 1.7], "range_without_RPBE": [1.3, 1.1, 0.9]}}, "backward": {"rev-vdW-DF2_zero_point_change_to_the_top_eV": -0.21, "rev-vdW-DF2_prefactor_over_the_top_at_300_°C_per_s": "2.4e+13", "log10_rate_constant_per_s": {"rev-vdW-DF2": [8.7, 9.6, 10.2], "r²SCAN+rVV10": [8.2, 9.2, 9.9], "optB88-vdW": [8.2, 9.2, 9.9], "RPBE": [9.0, 9.9, 10.5], "range": [0.8, 0.7, 0.6], "range_without_RPBE": [0.5, 0.4, 0.3]}}}, "in_rev-vdW-DF2": {"apart": {"Cu(dmap)*": "Cu to 4 Al and 1 Cu; O to 2 Al", "H*": "H to 1 Al", "Cu*": "Cu to 4 Al and 2 Cu", "Hdmap*": "O to 1 Al; N to 1 Al"}, "along_the_path": {"before": {"eV_against_the_top_on_the_structures_mesh": -0.75, "parting_Cu1–N12_Å": 2.06, "forming_O8–H21_Å": 2.47, "bonded": "Cu to 4 Al and 1 Cu; O to 1 Al; H to 1 Al and 1 Cu"}, "top": {"eV_against_the_top_on_the_structures_mesh": 0.0, "parting_Cu1–N12_Å": 2.06, "forming_O8–H21_Å": 1.32, "bonded": "Cu to 4 Al and 1 Cu; O to 1 Al; H to 1 Cu"}, "after": {"eV_against_the_top_on_the_structures_mesh": -0.43, "parting_Cu1–N12_Å": 2.08, "forming_O8–H21_Å": 0.99, "bonded": "Cu to 4 Al and 1 Cu; O to 1 Al"}}, "at_the_top": {"bonds_to_the_slab_Å": {"Cu1–Cu(s)": [2.34], "Cu1–Al(s)": [2.53, 2.53, 2.63, 2.69], "O8–Al(s)": [1.86], "H21–Cu(s)": [1.82]}, "own_bonds_Å": {"C2–C6": 1.53, "C6–O8": 1.43, "C6–C9": 1.53, "Cu1–N12": 2.06, "C9–N12": 1.5, "N12–C13": 1.49, "N12–C17": 1.48}, "bader_charge_e": -0.99, "bader_charges_e": {"Cu1": -0.47, "C2": 0.02, "C6": 0.5, "O8": -1.26, "C9": 0.28, "N12": -0.93, "C13": 0.29, "C17": 0.29}, "work_function_eV": {"clean": 4.06, "with_it": 3.07}, "d_band_centre_of_the_bonded_atoms_when_clean_eV": -3.8, "largest_move_of_a_slab_atom_Å": 0.26, "wavenumbers_cm-1": "1214i 47 57 70 104 111 116 138 179 198 206 232 255 286 302 315 329 360 378 444 482 500 512 817 845 894 916 976 990 1005 1049 1071 1087 1118 1162 1166 1214 1280 1285 1337 1352 1368 1391 1400 1422 1429 1431 1435 1443 1445 1454 2869 2883 2888 2921 2937 2966 2999 3005 3005 3024 3039 3040", "structure_Å": "Cu1 0.00 0.00 1.24; C2 -1.23 -4.31 3.71; H3 -0.27 -4.77 3.41; H4 -2.04 -4.97 3.37; H5 -1.26 -4.25 4.81; C6 -1.39 -2.94 3.07; H7 -2.34 -2.49 3.40; O8 -1.51 -3.11 1.65; C9 -0.21 -2.05 3.48; H10 0.71 -2.44 3.02; H11 -0.11 -2.16 4.58; N12 -0.25 -0.58 3.20; C13 0.92 0.02 3.89; H14 0.94 1.10 3.70; H15 1.84 -0.42 3.50; H16 0.86 -0.16 4.98; C17 -1.48 0.03 3.76; H18 -1.60 -0.23 4.83; H19 -2.36 -0.32 3.20; H20 -1.42 1.12 3.64; H21 -2.39 -2.58 0.81; Cu(s) 0.14 0.23 -1.08; Al(s) -2.09 -0.51 -0.08; Al(s) -0.83 2.25 0.16; Al(s) 1.28 -1.80 0.02; Al(s) 2.12 1.27 0.18; Al(s) -0.60 -3.68 0.13; Cu(s) -2.84 -2.72 -0.94"}}, "doubts": ["Some of these results are doubtful; see the notes after them."], "notes_on_the_results": {"doubts": ["Cu* moves distant atoms of the slab by up to 0.63 Å, so its energy may include a change of the face itself."]}, "run_times": ["a search for a fragment's poses with the learned potential PET-MAD (108 atoms): 598 s on 16 vCPUs (AMD EPYC).", "a search for a step's saddles with the learned potential PET-MAD (109 atoms): 5,085 s on 16 vCPUs (AMD EPYC).", "rev-vdW-DF2 search for a saddle and its ends in our DFT code, with the learned potential PET-MAD choosing the steps, 2 runs (109 atoms): 1,760 to 6,604 s each on 32 vCPUs (Intel Xeon).", "rev-vdW-DF2 relaxation of a slab in our DFT code (88 atoms): 45 s on 16 vCPUs (AMD EPYC).", "rev-vdW-DF2 single point on a slab in our DFT code, with a search for lower electronic states, 3 runs (88 to 109 atoms): 29 to 618 s each on 16 vCPUs (AMD EPYC, Intel Xeon).", "r²SCAN+rVV10 single point on a slab in our DFT code, with a search for lower electronic states, 2 runs (88 to 109 atoms): 112 to 254 s each on 16 vCPUs (AMD EPYC).", "optB88-vdW single point on a slab in our DFT code, with a search for lower electronic states, 2 runs (88 to 109 atoms): 32 to 47 s each on 16 vCPUs (AMD EPYC).", "RPBE single point on a slab in our DFT code, with a search for lower electronic states, 2 runs (88 to 109 atoms): 34 to 117 s each on 16 vCPUs (AMD EPYC, Intel Xeon).", "searches for saddles and their ends with a learned potential, and not DFT (109 atoms): 21 s on one shared H100.", "rev-vdW-DF2 force constants of an adsorbate by finite differences in our DFT code, 4 runs (109 atoms): 739 to 1,161 s each on 16 vCPUs (AMD EPYC)."]}